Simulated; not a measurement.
{"formula": "La3AgGeS7", "space_group": "P6_3", "property": "surface energy and band edges", "of": {"face": "(1 1 -2 0)", "termination": "La, with S at 0.23 Å beneath it as cut"}, "method": {"name": "r²SCAN on a slab, with HSE06 for the band edges that are marked so", "program": "dft", "known_error": "In our tests on ten faces, ionisation energies were on average 0.4 eV off in HSE06 and 0.8 in r²SCAN, and up to 1.1 and 1.7 too low (MgO), and seven faces' affinities 0.3 and 0.4 eV off on average, and up to 0.9 and 1.2; the surface energy is untested."}, "notes": ["The band edges are the crystal's own, and leave out the face's states in the gap.", "The cut parts a slightly buckled plane of atoms, and a face that ends in the whole plane can have very different values.", "The slab is bare and stoichiometric. A learned potential (PET-OMat) chose its cut and starting positions, from which r²SCAN relaxed it, with its middle held. A reconstruction may have been missed.", "The remaining notes are on the crystal's structure and ground state.", "r²SCAN puts Cu's and Ag's filled d levels too high, so such a compound's gap is typically 0.6 to 1.1 eV too narrow, and can close."], "caution": "Some of these results are doubtful; see the notes after them.", "structure": {"cell": {"a": 10.502, "c": 5.877}, "sites": [["Ag", "2a", 0, 0, 0], ["La", "6c", 0.1238, 0.359, 0.0424], ["Ge", "2b", "1/3", "2/3", 0.6284], ["S", "2b", "1/3", "2/3", 0.2566], ["S", "6c", 0.0908, 0.2646, 0.5275], ["S", "6c", 0.1114, 0.5892, 0.7787]], "relaxed_in": "r²SCAN", "starting_structure": "a calculated one from the Materials Project", "slab": {"atoms": 72, "thickness_A": 15.8, "surface_cell": {"a": 5.88, "b": 18.19, "gamma": 90.0}}}, "values": {"surface_energy_J_per_m2": 0.81, "ionisation_energy_eV": 4.45, "electron_affinity_eV": 2.16, "ionisation_energy_hse06_eV": 4.79, "electron_affinity_hse06_eV": 1.97, "gap_at_face_eV": 1.05, "filled_surface_states_above_valence_top_eV": 0.67, "empty_surface_states_below_conduction_bottom_eV": 0.57, "tensile_surface_stress_averaged_over_directions_N_per_m": 0.4, "outer_atoms_move_out_from_slab_middle_A": {"La": -0.36}}, "ground_state": {"method": "r²SCAN", "program": "dft", "energy_above_hull_meV_per_atom": 0, "magnetic_order": "none"}, "notes_on_the_results": {"notes": ["Relaxing forms new Ag–S bonds of 2.61 Å.", "It moves Ag atoms by up to 1.4 Å, so the values are of a face that has rearranged, and may no longer end as it was cut.", "The cut breaks 15.0 La–S (2.93 to 3.15 Å) bonds per nm², besides 1.9 Ag–La (3.33 Å) contacts, for the two new faces together.", "Another cut of this face gives 0.83 J/m²."]}, "run_times": {"this_property": ["The learned potential PET-OMat, first guess at the structure, which DFT may not use (24 atoms): 10 s on 4 vCPUs (AMD EPYC).", "The learned potential PET-OMat, screening and relaxations of candidate slabs, 5 runs (at most 128 atoms): from 64 s (1 face) to 5.6 min (13 faces) on 16 vCPUs, summing to 12 min.", "r²SCAN relaxation in a fixed cell, 8 runs (cell with vacuum): from 46 s (48 atoms, 3 k-points, 8 steps) to 82 s (72 atoms, 6 k-points, 5 steps) on 16 vCPUs (AMD EPYC), summing to 8.0 min.", "r²SCAN single point, 25 runs: from 21 s (48 atoms, 3 k-points, cell with vacuum) to 16 min (120 atoms, 25 k-points, cell with vacuum) on 16 vCPUs (AMD EPYC), summing to 55 min.", "r²SCAN single point, 5 runs (24 atoms): from 25 s (20 k-points) to 52 s (40 k-points) on 4 vCPUs (AMD EPYC), summing to 3.2 min.", "r²SCAN single point (120 atoms, 30 k-points, cell with vacuum): 7.7 min on 32 vCPUs (AMD EPYC).", "r²SCAN single point with band energies, 4 runs (72 atoms, 8 k-points, cell with vacuum): from 2.3 min to 2.8 min (both of those: bands at 13 k-points) on 16 vCPUs (AMD EPYC), summing to 10 min.", "r²SCAN single point with band energies, 2 runs (24 atoms, bands at 1 k-point): 22 s (16 k-points) and 36 s (36 k-points) on 4 vCPUs (AMD EPYC).", "HSE06 single point with band energies (24 atoms, 36 k-points, bands at 4 k-points): 54 s on 32 vCPUs (AMD EPYC).", "HSE06 single point, 4 runs (48 atoms, cell with vacuum): from 17 min (3 k-points) to 50 min (6 k-points) on 16 vCPUs (AMD EPYC), summing to 2.2 h.", "Together these used 63 vCPU-hours.", "These runs were for 10 cuts of its faces together."]}}